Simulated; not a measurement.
{"formula": "BaLaNiO4", "space_group": "I4mm", "property": "electric field gradients and quadrupole couplings", "method": {"name": "r²SCAN+U (U = 2.4 eV on Ni)", "program": "our DFT code", "known_error": "In our tests on 74 crystals, none a known magnet or with a U, 83 quadrupole couplings lay typically 10% from the measured ones, but small ones can be far off, and in four salts with nearly degenerate d orbitals Fe's Mössbauer splittings were mostly 1.6 to 3 times too large."}, "notes": ["The gradients are for atoms at rest. Vzz is the tensor's principal value of largest size. A coupling is the size of eQVzz/h, for the isotope's tabulated quadrupole moment Q (Stone, IAEA, INDC(NDS)-0833, 2021). A site's number counts its element's sites in the structure's order.", "The gradient at Ni is less sure than the known error says. In our repeats of gradients over 0.3 × 10²¹ V/m² that passed our other checks, our DFT code's and VASP's sizes differed by over a quarter at 17 of 48 sites of Ni and 12 of 44 of Ir, against 4% of all others.", "The gradients are those of the magnetic state, whose order, uneven filling of the orbitals or slight distortion can give a site a gradient or an asymmetry that the structure's symmetry forbids. Where it makes a site's atoms differ, the largest is given. An NQR line leaves out the hyperfine field of that order, which would split it.", "The remaining notes are on the crystal's structure and ground state.", "r²SCAN+U can choose the wrong magnetic order, or give one to a crystal that really has none."], "caution": "Some of these results are doubtful; see the notes after them.", "values": {"sites": {"Ba": {"Vzz_1e21_V_per_m2": 0.06, "asymmetry": 0.0, "isotope": "137Ba", "quadrupole_coupling_size_MHz": 0.323, "highest_NQR_line_MHz": 0.162}, "La": {"Vzz_1e21_V_per_m2": -8.99, "asymmetry": 0.0, "Vzz_axis": "along c (towards a neighbouring O)", "isotope": "139La", "quadrupole_coupling_size_MHz": 44.8, "highest_NQR_line_MHz": 9.6}, "Ni": {"Vzz_1e21_V_per_m2": 0.69, "asymmetry": 0.0, "isotope": "61Ni", "quadrupole_coupling_size_MHz": 2.71, "highest_NQR_line_MHz": 1.35}, "O1": {"Vzz_1e21_V_per_m2": 6.82, "asymmetry": 0.0, "isotope": "17O", "quadrupole_coupling_size_MHz": 4.22, "highest_NQR_line_MHz": 1.27}, "O2": {"Vzz_1e21_V_per_m2": 6.96, "asymmetry": 0.0, "isotope": "17O", "quadrupole_coupling_size_MHz": 4.31, "highest_NQR_line_MHz": 1.29}, "O3": {"Vzz_1e21_V_per_m2": 12.2, "asymmetry": 0.06, "isotope": "17O", "quadrupole_coupling_size_MHz": 7.55, "highest_NQR_line_MHz": 2.26}}}, "structure": {"cell": {"a": 3.912, "c": 12.716}, "sites": [["Ba", "2a", 0, 0, 0], ["La", "2a", 0, 0, 0.2798], ["Ni", "2a", 0, 0, 0.642], ["O", "2a", 0, 0, 0.4714], ["O", "2a", 0, 0, 0.7986], ["O", "4b", 0, 0.5, 0.154]], "relaxed_in": "r²SCAN+U (U = 2.4 eV on Ni)", "starting_structure": "a calculated one from the Alexandria database"}, "ground_state": {"method": "r²SCAN+U", "program": "our DFT code", "energy_above_hull_meV_per_atom": 25, "magnetic_order": "ferromagnetic", "kind_of_order_is_decided_in_this_method": false}, "notes_on_the_results": {"notes": ["At Ba, Ni, O1, O2 and O3, a coarser mesh of k-points may change the gradient by up to a quarter, or by 0.04 × 10²¹ V/m² where it is small.", "The remaining notes are on the crystal's structure and ground state.", "Another structure of this formula, one from our own calculations in space group Cm, lies 20 meV per atom below the crystal.", "The magnetic order is undecided, since the lowest states are too close to rank with confidence.", "The Ni ions lie on a symmetry axis and, by a rough count from the net moment, may have their d level partly filled, and no run started from a Jahn–Teller distortion that alternates from ion to ion. So r²SCAN+U could have missed a gap that needs such a distortion, or an order of the orbitals or charges.", "The electrons with a U may settle in several states, and this is the lowest that a search found in this cell.", "The crystal comes out as a metal with its U, which suits insulators: a U favours moments, and an order of charges or orbitals that would open a gap can be missed."]}, "run_times": {"this_property": ["Our DFT code, r²SCAN+U single point with electric field gradients, 2 runs (7 atoms, spin-polarised): 41 s (1,944 k-points) and 58 s (3,969 k-points) on 16 vCPUs (AMD EPYC)."]}}